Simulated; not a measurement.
{"material": "amorphous Al₈₀Mg₁₄Sr₆ oxide", "nominal_atomic_percent": {"Al": 33.33, "Mg": 5.83, "O": 58.33, "Sr": 2.5}, "how_its_cells_were_made": "The learned potential PET-MAD-S 1.6 cooled 6 melts of about 102 atoms (starting temperature 3000 to 3800 K) at 67 to 84 K/ps, with its pressure corrected to DFT's, to 45% of their starting temperature, and then to 300 K in a few ps. VASP, in r²SCAN+rVV10 without spin, then relaxed each glass's atoms and volume at 0 K. Springs kept the hot anions from pairing. So fast a quench leaves more disorder than a real glass has, and the composition may really crystallise or unmix.", "cells": 6, "density": {"method": "The volume that VASP's r²SCAN+rVV10 gave after the learned potential's quench.", "known_error": "It was 4% from the measured density (root mean square) in 45 oxide glasses and dense films.", "g_per_cm3": 3.2}, "thermal_conductivity": {"method": "Calculated by the harmonic theory of Allen and Feldman, in r²SCAN+rVV10 without spin, by our plane-wave PAW DFT code. That relaxed each cell's atoms again at its volume, to 0.003 eV/Å, and found its force constants by perturbation theory, at 500 eV and Γ. They were interpolated to 4×4×4 wavevectors, with the long-ranged forces of the Born charges. A mode's diffusivity sums its couplings to the others by the heat flux, and we gave that sum's delta function a Gaussian's standard deviation of 1.4 to 1.5 meV, which is four spacings of the lower half of the modes. The modes have Bose–Einstein statistics, and the structure is frozen at every temperature. Anharmonicity, the long free paths of sound waves, any electrons' heat and a film's interfaces are left out.", "known_error": "It usually reads low, and it failed its check on films. For about 55 bulk oxide glasses at room temperature, it gave a median 0.8 of the measured value, and 0.65 to 1.1 for eight in ten. About a quarter of those were measured as diffusivities, which we multiplied by our own heat capacities. For 19 oxide and nitride films the median was 0.8 too, but that range was 0.5 to 1.6, and it predicted the changes between one laboratory's films no better than assuming none. In–Zn and In–Ga–Zn oxides read 0.45 to 0.75, and no oxide of Hf or Zr could be checked. Other temperatures are nearly unchecked, and the cold values can be much lower still, as Si₃N₄'s was at 100 K.", "numerical_tests": "In tests on three to fourteen oxide cells each, other k-points, a higher cutoff or HSE06 moved the value at 300 K by under 2%. Twice the atoms moved Al₂O₃'s by 2%, and SiO₂'s by −1 ± 8%. VASP's force constants, with our own sum, agreed within 3% in two cells.", "cautions": ["Some of these results are doubtful; see the notes after them."], "at_300_k_w_per_m_k": 1.36, "its_standard_error_over_the_cells": 0.02, "by_cell_at_300_k_w_per_m_k": {"1": 1.34, "2": 1.36, "3": 1.36, "4": 1.4, "5": 1.3, "6": 1.42}, "thermal_diffusivity_at_300_k_mm2_per_s": 0.565, "by_temperature_w_per_m_k": {"100 K": 0.539, "150 K": 0.843, "200 K": 1.07, "250 K": 1.24, "300 K": 1.36, "400 K": 1.52, "500 K": 1.61, "600 K": 1.66}, "notes_on_the_results": {"cautions": ["In cell 4, some interpolated modes away from Γ are imaginary, and are left out."]}}, "minimum_thermal_conductivity": {"method": "Cahill and Pohl's formula, for comparison, with the speeds of sound from Voigt's averages of VASP's r²SCAN+rVV10 elastic constants. For those a learned potential proposed how the ions follow a strain.", "known_error": "For about 75 oxides and nitrides, the value at 300 K was a median 1.0 times the measured one, and 0.7 to 1.6 for eight in ten. Such cells' Young's moduli average about a fifth under the measured ones, so the speeds are probably a tenth low.", "longitudinal_and_transverse_speeds_km_per_s": [7.34, 4.08], "at_300_k_w_per_m_k": 1.3, "at_high_temperature_w_per_m_k": 1.7}, "thermodynamics": {"method": "Our harmonic sums over the same r²SCAN+rVV10 modes of our DFT code, at constant volume.", "known_error": "They weren't checked against measurements. They leave out anharmonicity, expansion, the glass transition and the configurational entropy.", "heat_capacity_j_per_g_k": {"100 K": 0.235, "150 K": 0.4, "200 K": 0.544, "250 K": 0.662, "300 K": 0.755, "400 K": 0.881, "500 K": 0.958, "600 K": 1.01}, "vibrational_entropy_at_300_k_j_per_k_and_mole_of_atoms": 14.3, "zero_point_energy_mev_per_atom": 87.0}, "vibrations": {"method": "Our sums over the same harmonic r²SCAN+rVV10 modes and Allen–Feldman diffusivities of our DFT code, with the cells pooled. A participation ratio is 1 where all atoms share a mode's energy equally.", "known_error": "They weren't checked against measurements. In four cells of various glasses, VASP's wavenumbers agreed within about 5 cm⁻¹ (root mean square). So small a cell describes the lowest band poorly, and overstates a localised mode's participation ratio.", "columns": ["per cent of the modes", "their mean diffusivity in mm²/s", "per cent of the conductivity at 300 K", "their mean participation ratio at Γ", "per cent of the infrared intensity at Γ, by the Born charges of every cell"], "by_wavenumber_per_cm": {"0 to 100": [3.5, 1.009, 9.3, 0.15, 0.8], "100 to 200": [11.9, 0.703, 21.3, 0.41, 2.6], "200 to 300": [15.0, 0.665, 23.6, 0.49, 5.6], "300 to 400": [14.5, 0.605, 18.7, 0.5, 9.4], "400 to 500": [12.5, 0.516, 11.9, 0.46, 11.1], "500 to 600": [10.7, 0.39, 6.5, 0.41, 14.6], "600 to 700": [10.8, 0.303, 4.1, 0.35, 19.9], "700 to 800": [9.2, 0.255, 2.4, 0.26, 19.0], "800 to 900": [8.0, 0.252, 1.6, 0.22, 12.1], "900 to 1000": [3.5, 0.219, 0.5, 0.11, 3.9], "1000 to 1100": [0.4, 0.072, 0.0, 0.03, 0.9]}}, "dielectric_response": {"method": "Perturbation theory in r²SCAN+rVV10 by our DFT code, on a shifted 2×2×2 mesh, with the ions' part from the harmonic modes at Γ. One soft mode can dominate that part in a cell, so these are medians over every cell.", "known_error": "These weren't themselves checked against measurements. In 356 oxide cells both constants were a median 2% above those of a method in VASP, whose static constant erred by about 25% against measured oxides. That one was 1.6 to 1.8 times too high for five of nine films with much La or Zr, and only 0.4 to 0.6 of the four highest measured constants, those of Nb₂O₅, SrTa₂O₆, LaLuO₃ and a bismuth borate.", "electronic_dielectric_constant": 2.8, "static_dielectric_constant": 9.87, "mean_born_charges_e": {"Al": 2.67, "Mg": 2.04, "O": -1.84, "Sr": 2.45}}, "run_times": ["r²SCAN+rVV10 relaxation, perturbation theory with a field and Allen–Feldman sums in our DFT code, 6 runs (101 to 103 atoms): 356 to 445 s each on 16 vCPUs (AMD EPYC)."]}